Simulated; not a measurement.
{"formula": "Ta2CS2", "space_group": "P-3m1", "property": "Bader charges", "method": {"name": "r²SCAN+rVV10, with Bader's analysis of the density", "program": "our DFT code", "known_error": "In our tests on over 100 crystals, our DFT code's and VASP's mean charges of an element differed by 0.01 e in the median, and by about 0.3 e at most, in perchlorates, where our DFT code's match a calculation with all the electrons."}, "notes": ["A Bader charge is not an oxidation state: in a salt it's usually smaller, and in an alloy it also counts how the atoms share the space.", "Our own script averages the atoms' charges, and gives any maximum of the density on a bond between two like atoms of a non-metal or metalloid to those atoms.", "Electrons between the atoms, as in an electride, count as an atom's unless the density has a maximum there.", "The values leave out spin–orbit coupling."], "structure": {"cell": {"a": 3.275, "c": 8.623}, "sites": [["Ta", "2d", "1/3", "2/3", 0.1369], ["C", "1a", 0, 0, 0], ["S", "2d", "1/3", "2/3", 0.6769]], "relaxed_in": "r²SCAN+rVV10", "starting_structure": "a calculated one from the Materials Project"}, "values": {"mean_charges_e": {"Ta": 1.94, "C": -2.05, "S": -0.92}, "mean_basin_volumes_Å3": {"Ta": 11.3, "C": 11.8, "S": 22.8}}, "ground_state": {"method": "r²SCAN+rVV10", "program": "our DFT code", "energy_above_hull_meV_per_atom": 14, "magnetic_order": "none"}, "notes_on_the_results": {"notes": ["The remaining notes are on the crystal's structure and ground state.", "The crystal lies 14 meV per atom above another structure of this formula, one from our own calculations in space group P3m1."]}, "run_times": {"this_property": ["Our DFT code, r²SCAN+rVV10 single point with Bader charges (5 atoms, 1,125 k-points): 11 s on 4 vCPUs (Intel Xeon)."]}}